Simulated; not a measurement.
{"material": "amorphous Si₅₂La₂₅Ba₂₃ oxide", "nominal_atomic_percent": {"Ba": 8.7, "La": 9.45, "O": 62.19, "Si": 19.66}, "how_its_cells_were_made": "The learned potential PET-MAD-S 1.6 cooled 6 melts of about 102 atoms (starting temperature 3700 to 4400 K) at 82 to 96 K/ps, with its pressure corrected to DFT's, to 45% of their starting temperature, and then to 300 K in a few ps. VASP, in r²SCAN+rVV10 without spin, then relaxed each glass's atoms and volume at 0 K. Springs kept the hot anions from pairing. So fast a quench leaves more disorder than a real glass has, and the composition may really crystallise or unmix.", "cell": "Number 2 of 6. One cell's values scatter about the glass's.", "atoms_in_the_cell": {"Ba": 9, "La": 10, "O": 64, "Si": 20}, "structure": {"method": "A learned potential's quench, last relaxed in r²SCAN+rVV10 by our DFT code.", "cubic_cell_side_angstrom": 11.762, "positions_angstrom": {"Ba": [[2.04, 9.41, 11.38], [9.63, 8.87, 1.2], [7.92, 7.92, 5.5], [8.16, 3.04, 3.76], [1.58, 2.47, 6.46], [9.71, 2.8, 7.53], [5.56, 4.69, 7.17], [5.28, 2.15, 0.38], [5.19, 0.74, 6.09]], "La": [[5.99, 8.23, 10.03], [2.88, 5.12, 11.67], [8.24, 5.1, 11.03], [3.88, 7.24, 3.8], [0.52, 6.37, 2.39], [10.45, 9.47, 8.79], [2.02, 10.15, 6.88], [11.37, 2.57, 0.39], [6.46, 10.62, 2.96], [11.75, 6.7, 6.41]], "O": [[8.56, 10.81, 7.44], [0.62, 4.06, 10.49], [7.66, 8.4, 2.86], [10.22, 6.33, 0.07], [9.62, 7.38, 7.69], [9.57, 10.58, 5.1], [11.62, 6.37, 9.43], [10.36, 3.36, 5.08], [9.38, 4.95, 8.96], [1.7, 7.85, 7.93], [10.46, 8.05, 4.61], [7.01, 10.61, 5.26], [7.45, 4.31, 1.44], [0.05, 0.79, 10.75], [3.74, 8.87, 5.96], [0.76, 2.67, 3.82], [1.06, 6.76, 11.75], [2.17, 0.81, 2.61], [0.23, 10.24, 4.24], [9.62, 1.6, 1.69], [7.68, 1.02, 11.64], [3.3, 2.71, 3.91], [11.54, 0.97, 7.94], [8.19, 1.15, 5.83], [6.06, 6.32, 2.56], [5.58, 7.14, 5.58], [3.48, 7.53, 10.12], [5.9, 8.72, 7.74], [8.47, 0.93, 9.21], [1.5, 7.9, 4.2], [3.96, 5.1, 4.78], [7.14, 7.52, 0.38], [4.4, 0.94, 9.95], [6.99, 3.06, 10.12], [5.26, 5.13, 0.24], [0.3, 4.5, 7.67], [4.1, 6.83, 7.69], [8.23, 10.0, 9.82], [11.42, 9.33, 6.62], [2.0, 1.48, 9.06], [2.58, 10.06, 3.14], [0.51, 8.86, 1.94], [4.55, 11.75, 3.54], [4.69, 10.16, 10.42], [7.03, 1.14, 2.35], [3.79, 11.08, 7.99], [10.93, 4.3, 2.52], [2.7, 6.16, 2.11], [9.47, 2.87, 10.79], [3.96, 2.57, 7.79], [1.98, 3.21, 1.48], [3.57, 3.26, 10.42], [0.92, 10.68, 9.11], [0.42, 5.22, 4.63], [5.1, 3.92, 2.57], [8.04, 5.49, 6.72], [5.23, 8.69, 2.01], [7.42, 6.55, 9.15], [2.27, 5.49, 9.07], [2.53, 0.09, 5.23], [8.39, 10.91, 1.56], [6.25, 11.48, 8.63], [5.69, 3.12, 5.03], [11.18, 8.56, 10.76]], "Si": [[5.99, 4.96, 1.66], [3.48, 2.15, 9.27], [2.07, 2.43, 2.87], [7.83, 11.23, 8.86], [8.63, 6.09, 8.1], [2.84, 7.0, 8.73], [8.3, 0.75, 1.39], [2.96, 11.59, 3.68], [6.55, 7.75, 1.87], [0.67, 4.96, 9.17], [8.16, 2.01, 10.43], [11.43, 6.95, 10.95], [8.33, 11.34, 5.87], [0.63, 0.56, 9.26], [4.73, 11.26, 9.26], [1.18, 9.26, 3.35], [4.54, 3.77, 4.12], [10.81, 9.54, 5.12], [4.86, 8.01, 6.74], [11.41, 3.89, 4.02]]}}, "density": {"method": "The volume that VASP's r²SCAN+rVV10 gave after the learned potential's quench.", "known_error": "It was 4% from the measured density (root mean square) in 45 oxide glasses and dense films.", "g_per_cm3": 4.3}, "thermal_conductivity": {"method": "Calculated by the harmonic theory of Allen and Feldman, in r²SCAN+rVV10 without spin, by our plane-wave PAW DFT code. That relaxed the cell's atoms again at its volume, to 0.003 eV/Å, and found its force constants by perturbation theory, at 500 eV and Γ. They were interpolated to 4×4×4 wavevectors, with the long-ranged forces of the Born charges. A mode's diffusivity sums its couplings to the others by the heat flux, and we gave that sum's delta function a Gaussian's standard deviation of 1.1 meV, which is four spacings of the lower half of the modes. The modes have Bose–Einstein statistics, and the structure is frozen at every temperature. Anharmonicity, the long free paths of sound waves, any electrons' heat and a film's interfaces are left out.", "known_error": "It usually reads low, and it failed its check on films. For about 55 bulk oxide glasses at room temperature, it gave a median 0.8 of the measured value, and 0.65 to 1.1 for eight in ten. About a quarter of those were measured as diffusivities, which we multiplied by our own heat capacities. For 19 oxide and nitride films the median was 0.8 too, but that range was 0.5 to 1.6, and it predicted the changes between one laboratory's films no better than assuming none. In–Zn and In–Ga–Zn oxides read 0.45 to 0.75, and no oxide of Hf or Zr could be checked. Other temperatures are nearly unchecked, and the cold values can be much lower still, as Si₃N₄'s was at 100 K.", "cautions": ["Some of these results are doubtful; see the notes after them."], "at_300_k_w_per_m_k": 0.502, "along_x_y_and_z_at_300_k_w_per_m_k": [0.54, 0.52, 0.446], "by_temperature_w_per_m_k": {"100 K": 0.31, "150 K": 0.387, "200 K": 0.438, "250 K": 0.475, "300 K": 0.502, "400 K": 0.54, "500 K": 0.563, "600 K": 0.579}, "notes_on_the_results": {"cautions": ["In this cell, some interpolated modes away from Γ are imaginary, and are left out."]}}, "dielectric_response": {"method": "Perturbation theory in r²SCAN+rVV10 by our DFT code, on a shifted 2×2×2 mesh, with the ions' part from the harmonic modes at Γ. One soft mode can dominate that part in a cell.", "known_error": "These weren't themselves checked against measurements. In 356 oxide cells both constants were a median 2% above those of a method in VASP, whose static constant erred by about 25% against measured oxides. That one was 1.6 to 1.8 times too high for five of nine films with much La or Zr, and only 0.4 to 0.6 of the four highest measured constants, those of Nb₂O₅, SrTa₂O₆, LaLuO₃ and a bismuth borate.", "electronic_dielectric_constant": 2.96, "static_dielectric_constant": 11.1, "mean_born_charges_e": {"Ba": 2.66, "La": 3.91, "O": -1.95, "Si": 3.07}}, "run_times": ["r²SCAN+rVV10 relaxation, perturbation theory with a field and Allen–Feldman sums in our DFT code (103 atoms): 619 s on 16 vCPUs (AMD EPYC)."]}